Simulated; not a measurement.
{"formula": "CaAg4Ge2", "space_group": "Cmmm", "property": "optical response and colour of a metal", "method": {"name": "r²SCAN", "program": "dft", "known_error": "In our tests on 21 metals, its reflectance near 633 nm missed the measured one by 4 percentage points in the median, but by 19 to 28 in copper, TiN and AuAl₂, and in an earlier test by 38 in VN."}, "notes": ["The spectrum is that of independent particles, without local fields or spin–orbit coupling. The free electrons' damping isn't calculated, but taken as 0.1 eV. The transitions between bands are smeared by 0.1 eV, and their lifetimes, which would smooth peaks and dips, are left out.", "A reflectance is a flat surface's at normal incidence, and the colour is that of its mirror reflection in daylight. They and ε are means over polarisations. The film is free-standing and has that mean ε, and the sunlight is AM1.5G. The sphere is far smaller than the wavelength, and a value for a range is a mean over photon energy.", "r²SCAN puts the filled d bands of Ag too high, so any transitions from them begin too low, in a true metal by some tenths of an eV.", "The lowest plasmon is taken as the first energy at which ε₁ rises through zero with an ε₂ under 2, or under 5 if that zero is sharp. The strongest peak of energy loss can lie far higher. Over 8 eV ε₁ often grazes zero, so the plasmon can be many eV wide, and another zero could have counted. Its energy hasn't been tested against measurement."], "structure": {"cell": {"a": 4.306, "b": 14.741, "c": 4.307}, "sites": [["Ca", "2a", 0, 0, 0], ["Ag", "4i", 0, 0.3165, 0], ["Ag", "4j", 0, 0.1828, 0.5], ["Ge", "4j", 0, 0.4182, 0.5]], "relaxed_in": "r²SCAN", "starting_structure": "a calculated one from the Alexandria database"}, "values": {"unscreened_plasma_energy_of_free_electrons_eV": 5.94, "least_unscreened_plasma_energy_over_polarisations_eV": 5.16, "polarisation_of_plasmon_and_onset": "along b", "lowest_plasmon_eV": 11.08, "interband_onset_eV": null, "reflectance_percent": {"450 nm": 53, "550 nm": 56, "633 nm": 56, "650 nm": 56}, "permittivity_at_633_nm": {"ε1": -6.3, "ε2": 11}, "interband_ε2": {"0.5 eV": 27, "0.75 eV": 25, "1 eV": 25, "1.25 eV": 17, "1.5 eV": 16, "2 eV": 11, "3 eV": 7.4, "5 eV": 5.4}, "plasmonic_quality_−ε1/ε2_at_633_nm": 0.55, "colour_CIELAB": {"L*": 79, "a*": 0, "b*": 2, "C*": 2}, "sunlight_absorbed_by_an_opaque_piece_percent": 37, "daylight_through_a_10_nm_film_percent": 36, "width_of_hyperbolic_range_eV": 0.0, "absorption_of_a_small_sphere_in_water_um2_per_um3": {"400 to 700 nm": 22, "700 to 1350 nm": 7.3}, "mean_interband_ε2_from_800_to_2500_nm": 22}, "ground_state": {"method": "r²SCAN", "program": "dft", "energy_above_hull_meV_per_atom": 42, "magnetic_order": "none"}, "notes_on_the_results": {"notes": ["The free electrons' plasma energy is 5.94 eV (5.5 along a, 7.0 along b and 5.2 along c). The plasmon is given for light polarised along b, where the crystal conducts best. With the transitions between bands, the lowest plasmon lies at 11.08 eV, where that polarisation's ε₁ rises through zero and ε₂, with the free electrons' part, is 1.2.", "Up to 8 eV, the mean ε₂ of the transitions between bands has a local peak of 9.1 at 4.1 eV. For light polarised along b, the ε₂ of the transitions between bands is already over 1 at 0.3 eV, the lowest energy that is looked at, so no onset is given. A clear window, in which it stays under 1 just above the plasmon, is looked for only where the plasmon lies under 5 eV.", "At 633 nm, by axis, ε is −0.15 + 9.3i along a, −19 + 12i along b and 0.33 + 13i along c. Depending on the polarisation, it reflects 41% along a, 80% along b and 46% along c, a contrast of 38 points by the unrounded values.", "The absorption of a small sphere of it in water has no strong, clear peak between 0.5 and 5 eV, but rises to 94 μm² per μm³ by 5 eV. The sphere's plasmon needs ε₁ near −3.5 and a small ε₂.", "From 1.89 eV to 4.17 eV, ε₁ is negative for one polarisation and positive for another, and that is the widest of several such stretches. But to count as hyperbolic it has to be larger in size than ε₂ in both, and no such range is 0.05 eV wide. Within that stretch it comes nearest at 3.76 eV, where ε is 2.9 + 8.6i along a, −2.5 + 5.8i along b and 1.2 + 9.1i along c."]}, "run_times": {"this_property": ["r²SCAN single point with independent-particle optics (7 atoms, 400 k-points, 100-point k-mesh for the optics, 104 bands, k·p interpolation between the k-points): 66 s on 4 vCPUs (AMD EPYC)."]}}